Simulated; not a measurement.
{"formula": "Cu2AlBSe4", "space_group": "I-4", "property": "point defect", "of": {"defect": "Cu vacancy", "site": ["Cu", "2c", 0, 0.5, 0.25]}, "method": {"name": "HSE06 supercell at one k-point, with the atoms held where r²SCAN left them after a search in PBEsol, and corrected for its size", "program": "VASP 6.6.1, with our DFT code for the band gap and the permittivities, and pydefect 0.10.1 for the correction"}, "notes": ["Charges from +1 to −1 were calculated, in a supercell of 48 atoms whose images lie 10.0 Å apart. There, at one mean-value k-point, away from Γ, VASP relaxed seven defect structures with PBEsol, and then, with r²SCAN, the best at each charge that the defect held. A relaxation stops, often at its first step in the second functional, once it is predicted to gain under 4 meV more in the first or 8 meV in the second, and that gain is counted. One that runs out of steps may have up to 50 meV left. The size correction (after Kumagai and Oba) uses a static permittivity of 9.5. Of two sites it is on the one that is lowest at a charge of −1, by 0.04 eV in PBEsol. Its other charges were started only there, and on another site its levels may differ.", "The remaining notes are on the crystal's structure and ground state.", "r²SCAN puts Cu's and Ag's filled d levels too high, so such a compound's gap is typically 0.6 to 1.1 eV too narrow, and can close."], "caution": "Some of these results are doubtful; see the notes after them.", "values": {"host_band_gap_eV": 2.64, "stable_charges": [0, -1], "transition_levels": [{"charges": "0/-1", "above_valence_band_eV": 0.1, "below_conduction_band_eV": 2.54, "kind": "shallow acceptor"}]}, "structure": {"cell": {"a": 5.424, "c": 10.442}, "sites": [["Cu", "2a", 0, 0, 0], ["Cu", "2c", 0, 0.5, 0.25], ["Al", "2b", 0, 0, 0.5], ["B", "2d", 0, 0.5, 0.75], ["Se", "8g", 0.222, 0.2754, 0.8645]], "relaxed_in": "r²SCAN", "starting_structure": "a calculated one from the Open Quantum Materials Database"}, "ground_state": {"method": "r²SCAN", "program": "our DFT code", "energy_above_hull_meV_per_atom": 35, "magnetic_order": "none"}, "notes_on_the_results": {"notes": ["VASP then ran HSE06 on two of the defect's structures and on the perfect cell, with the atoms held. Those are the states that were stable in r²SCAN or might become so, and the hybrid hasn't tested any other charge. The valence-band top is the perfect cell's highest level, moved by r²SCAN's step from its k-point to the true top, and the gap of 2.6 eV is HSE06's by our DFT code.", "As the Fermi level rises through the gap, the defect's charge goes from 0 to −1. (0/−1) is shallow: no deeper state of its hole was found, and a hydrogen-like model with a calculated band mass of 0.65 free-electron masses binds it by roughly 0.099 eV. No positive state was found to be stable in the gap.", "Counting from the valence-band top, the study from r²SCAN's energies, in the same gap, has (0/−1) shallow, about 0.099 eV from the valence-band top by a hydrogen-like model.", "At a charge of −1, its 4 nearest Se (at first 2.44 Å away) move about 0.05 Å inwards.", "In HSE06 some of the charge is in a band at a charge of 0, so that state is left out.", "These further numbers aren't settled. A state at a charge of 0 isn't counted, since some of the charge is in a band. If it is counted, then by HSE06's own states, at 0 and −1, (0/−1) lies 0.09 eV above the valence-band top. The energy of so spread a hole depends on the cell. At its one k-point, the perfect crystal's highest filled level lies 0.24 eV below the valence-band top, and the hole gains up to 0.14 eV by exchange with itself.", "A shallow level's depth isn't the hybrid's own, since the model takes its mass and permittivity from the study in r²SCAN. HSE06 often makes so wide a gap too narrow, by a few tenths of an eV or, in the widest, by over 2 eV, so levels may lie further from one edge or both than is given, and one just inside the true gap may be missed."], "on_the_method": {"known_error": "This sort of defect wasn't checked systematically, but donors' levels deeper than 0.1 eV were 0.3 eV from measured ones on average, and anion vacancies' 0.5 eV."}}, "run_times": {"this_property": ["Our DFT code, r²SCAN single point (8 atoms, 75 k-points): 7 s on 4 vCPUs (AMD EPYC).", "Our DFT code, HSE06 single point with band energies (8 atoms, 75 k-points, bands at 3 k-points): 53 s on 16 vCPUs (AMD EPYC).", "Our DFT code, r²SCAN single point with band energies (8 atoms, 128 k-points, bands at 4 k-points): 8 s on 4 vCPUs (AMD EPYC).", "Our DFT code, r²SCAN DFPT Γ-point phonons, permittivity and Born charges with their ground state (8 atoms, 5×5×5 k-mesh, further k-points of its own for the field's response): 35 s on 16 vCPUs (AMD EPYC).", "pydefect, finite-size charge corrections, 7 runs: 2 to 3 s each on 4 vCPUs (AMD EPYC), summing to 15 s.", "Its runs, timed or not, include those on the perfect crystal, and the semilocal search for the defect's structures."]}}